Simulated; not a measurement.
{"formula": "LuMnO3", "space_group": "P6_3cm", "property": "the elastic constants, and the bulk, shear and Young's moduli", "method": {"name": "small strains, starting from the crystal as relaxed in revPBE+D3", "program": "our DFT code", "run_in": "revPBE+D3", "as_run": ["Our DFT code strained the relaxed crystal, in revPBE+D3."], "in_general": "The cell is strained slightly along each independent direction, its atoms are relaxed, and the elastic constants are read from the stresses, in the ground state's own method and magnetic order. The moduli are Hill's means for a dense polycrystal at 0 K. They say how a perfect crystal gives at first, and nothing of when it yields or breaks. Our DFT code, VASP or ABINIT gives the forces and stresses, and our own scripts fit the constants to them. Outside our DFT code they also relax the atoms, and they correct VASP's stress for its cutoff."}, "notes": ["Our DFT code strained the relaxed crystal, in revPBE+D3."], "structure": {"cell": {"a": 6.014, "c": 11.465}, "sites": [["Lu", "2a", 0, 0, 0], ["Lu", "4b", "1/3", "2/3", 0.0489], ["Mn", "6c", 0.3338, 0, 0.2782], ["O", "2a", 0, 0, 0.3026], ["O", "4b", "1/3", "2/3", 0.2575], ["O", "6c", 0.3026, 0, 0.1142], ["O", "6c", 0.3636, 0, 0.4415]], "relaxed_in": "revPBE+D3", "starting_structure": "a measured one from the Crystallography Open Database"}, "values": {"bulk_modulus_in_GPa": 160, "shear_modulus_in_GPa": 72, "Young's_modulus_in_GPa": 188}, "notes_on_the_results": {"notes": ["Elastic constants in GPa (atoms relaxed under strains of about 1%, x along a and y in the plane of a and b, averaged over magnetic domains): C₁₁ = 216, C₁₂ = 112, C₁₃ = 120, C₃₃ = 334, C₄₄ = 93.5.", "A polycrystal, by Hill's mean: bulk modulus 160 GPa, shear modulus 72.2 GPa, Young's modulus 188 GPa, Poisson's ratio 0.30."], "on_the_method": {"caveats": ["Its ground state is ferrimagnetic by opposed spins, unequal in size or number, on sites that are all alike in the starting structure."]}}, "run_times": {"this_calculation": ["Our DFT code, revPBE+D3 relaxation in a fixed cell for the elastic constants, 7 runs (30 atoms, 144 k-points, spin-polarised): from 2.0 min (1 step) to 5.7 min (5 steps) on 16 vCPUs, summing to 25 min."]}}